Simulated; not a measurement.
{"formula": "YbRh2Ge2", "space_group": "I4/mmm", "property": "surface energy and work function", "of": {"face": "(1 0 1)", "termination": "half a plane of Yb, with Rh at 0.96 Å beneath it as cut"}, "method": {"name": "r²SCAN on a slab", "program": "dft", "known_error": "In our r²SCAN tests, work functions were 0.2 eV too low on average and up to 0.7 (37 faces of 16 crystals), and five elements' mean surface energies within 21% of measurement; compounds' are untested."}, "notes": ["The surface stress is rough: in our test on one face of a metal, it went from 0.8 to 1.9 N/m with the mesh and the thickness.", "The cut leaves half of one plane on each side, and a face that ends in a whole plane can have very different values.", "The cut breaks 17.5 Yb–Ge (3.18 Å), 17.5 Yb–Rh (3.30 Å), 8.7 Rh–Ge (2.44 Å) and 8.7 Rh–Rh (2.91 Å) bonds per nm², for the two new faces together.", "The slab is bare and stoichiometric. A learned potential (PET-OMat) chose its cut and starting positions, from which r²SCAN relaxed it. A reconstruction may have been missed, and no other thickness was tried.", "The values leave out spin–orbit coupling.", "The remaining notes are on the crystal's structure and ground state.", "r²SCAN binds trivalent Yb too weakly, by about 0.6 eV for each Yb atom beyond its usual error, and divalent YbCl₂ by 0.4, in our tests against measurement. It also puts Yb's filled 4f levels too high, which narrows the gap of a compound of divalent Yb or closes it."], "caution": "The crystal's structure or ground state is in some doubt; see the notes after the results.", "values": {"surface_energy_J_per_m2": 1.65, "work_function_eV": 3.54, "tensile_surface_stress_averaged_over_directions_N_per_m": 0.3, "outer_atoms_move_out_from_slab_middle_A": {"Yb": -0.3}}, "structure": {"cell": {"a": 4.118, "c": 10.319}, "sites": [["Yb", "2a", 0, 0, 0], ["Rh", "4d", 0, 0.5, 0.25], ["Ge", "4e", 0, 0, 0.3761]], "relaxed_in": "r²SCAN", "starting_structure": "a calculated one from the Materials Project", "slab": {"atoms": 40, "thickness_A": 15.3, "surface_cell": {"a": 4.12, "b": 11.11, "gamma": 90.0}}}, "ground_state": {"method": "r²SCAN", "program": "dft", "energy_above_hull_meV_per_atom": 0, "magnetic_order": "none"}, "notes_on_the_results": {"notes": ["Another cut of this face gives 1.67 J/m², as the mean of its two sides.", "The remaining notes are on the crystal's structure and ground state.", "Spin–orbit coupling takes the ground state's density of states at the Fermi level from 0.49 to 1.03 per eV per atom. So large a change may come from a sharp peak, and is then unreliable."]}, "run_times": {"this_property": ["The learned potential PET-OMat, first guess at the structure, which DFT may not use (5 atoms): 7 s on 4 vCPUs (Intel Xeon).", "The learned potential PET-OMat, screening and relaxations of candidate slabs, 3 runs (at most 112 atoms): from 39 s (1 face) to 2.2 min (13 faces) on 16 vCPUs (Intel Xeon), summing to 3.7 min.", "r²SCAN relaxation in a fixed cell, 5 runs (cell with vacuum): from 25 s (15 atoms, 81 k-points, 5 steps) to 2.4 min (40 atoms, 36 k-points, 6 steps) on 16 vCPUs, summing to 6.2 min.", "r²SCAN single point, 4 runs: from 64 s (5 atoms, 2,548 k-points) to 2.0 min (15 atoms, 196 k-points, cell with vacuum) on 4 vCPUs (Intel Xeon), summing to 6.0 min.", "r²SCAN single point, 6 runs: from 15 s (10 atoms, 1,300 k-points) to 2.5 min (30 atoms, 98 k-points, cell with vacuum) on 16 vCPUs, summing to 7.5 min.", "Together these used 5.0 vCPU-hours.", "These runs were for 5 cuts of its faces together."]}}